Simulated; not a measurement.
{"formula": "Ti2NiIr", "space_group": "Fmmm", "property": "plasma frequency and Fermi velocity", "method": {"name": "r²SCAN", "program": "The DFT code and BoltzTraP2 26.3.1", "known_error": "In our tests on 28 metals, its plasma frequencies missed the measured ones by 13% in the median and were mostly too high, most of all in the magnets Fe and FeSn, at 1.7 and 2.6 times the measured."}, "notes": ["BoltzTraP2 interpolated the bands from 828 irreducible k-points. The sums over the Fermi surface are at 300 K, without spin–orbit coupling. The plasma frequency is Drude's, unscreened. All electrons are taken to have one mean free path λ, which isn't calculated. Correlations that make electrons heavier are left out."], "caution": "The crystal's structure or ground state is in some doubt; see the notes after the results.", "structure": {"cell": {"a": 5.924, "b": 8.74, "c": 8.842}, "sites": [["Ti", "8f", 0.25, 0.25, 0.25], ["Ti", "8g", 0.2368, 0, 0], ["Ni", "8i", 0, 0, 0.2842], ["Ir", "8h", 0, 0.253, 0]], "relaxed_in": "r²SCAN", "starting_structure": "a calculated one from the Alexandria database"}, "values": {"plasma_frequency_eV": 3.61, "rms_fermi_velocity_1e5_m_per_s": 2.73, "resistivity_times_mean_free_path_1e-16_ohm_m2": 11.2, "lowest_plasma_frequency_eV": 3.57, "highest_plasma_frequency_eV": 3.65, "resistivity_times_mean_free_path_along_best_axis_1e-16_ohm_m2": 11.1, "resistivity_times_mean_free_path_along_worst_axis_1e-16_ohm_m2": 11.3}, "ground_state": {"method": "r²SCAN", "program": "dft", "energy_above_hull_meV_per_atom": 48, "magnetic_order": "none"}, "notes_on_the_results": {"notes": ["The plasma frequency is 3.65 eV along c, 3.61 along a and 3.57 along b, with a root mean square of 3.61. On their own k-mesh, these sums have 0.96 states per eV and atom at the Fermi level.", "The resistivity times λ is 11.1 × 10⁻¹⁶ Ω m² along b, 11.2 along a and 11.3 along c, with a harmonic mean of 11.2.", "The remaining notes are on the crystal's structure and ground state.", "Another structure of this formula, one from the Materials Project in space group Fm-3m, lies 10 meV per atom below the crystal."]}, "run_times": {"this_property": ["r²SCAN single point with band energies (8 atoms, 8×8×8 k-mesh, bands at 125 k-points): 13 s on 4 vCPUs (AMD EPYC).", "r²SCAN single point with band energies, 4 runs (8 atoms, 8×8×8 k-mesh): from 11 s (bands at 343 k-points) to 23 s (bands at 320 k-points) on 16 vCPUs (Intel Xeon), summing to 72 s.", "BoltzTraP2, band interpolation and Boltzmann transport, 3 runs (8 atoms): from 4 s (9 bands, 125 irreducible k-points) to 8 s (10 bands, 828 irreducible k-points) on 4 vCPUs (Intel Xeon), summing to 17 s.", "Together these used 21 vCPU-minutes."]}}